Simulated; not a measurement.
{"molecule": "SiH2(nPr)", "what": "The cross section and rate for the ionisation of dihydrido(propyl)silicon by electrons, with its polarisability, in the gas", "formula": "C3H9Si", "ligands": {"nPr": "propyl"}, "about": "Each species is calculated as one molecule in vacuum, in its lowest form found. Molecules are chosen to fill series, and some have never been made.", "series": ["The ions of Si(nPr)X2, in the gas", "The ions of SiH2X, in the gas", "The ions of SiHₙ(nPr), in the gas"], "method": {"structure": "The lowest form found of the neutral, a doublet, from starts that the learned potential OrbMol-v2 proposed. It was relaxed in ωB97X-D3(BJ), in PySCF.", "cross_section": "The binary-encounter-Bethe (BEB) model of Kim and Rudd (Phys. Rev. A 50, 3954), a formula with no fitted constant, on the binding and kinetic energies of Hartree–Fock orbitals from PySCF 2.15.1. Those are in def2-TZVP. The level with the largest share (96%) of the orbital that ωB97X-D3(BJ)'s ion lacks is moved to ωB97M-V's vertical ionisation energy, as is any that lies above that, and the others keep Hartree–Fock's energies, which are often too deep. The rates depend strongly on those levels, so they're rougher than the peak. It's the total over all the ions that a collision gives, but leaves out excitation followed by autoionisation. Orbitals of like energies are listed together. Atoms beyond Ne have that basis uncontracted, and SBKJC core potentials, after Huo and Kim (Chem. Phys. Lett. 319, 576). Ionisation from those cores is left out.", "on_G₀W₀'s_levels": "The same sum, on ωB97X-D3(BJ)'s orbitals in that basis, with their binding energies from PySCF's G₀W₀ (density-fitted, by analytic continuation), and with no level moved. Each estimates a band of the photoelectron spectrum, without spin–orbit coupling, though beyond about 20 eV a real band often breaks up into satellites. Levels that DFT puts deeper than 40 eV only keep DFT's energies, and are marked so. A level's make-up is Löwdin's, in the free atoms' orbitals. Each spin has levels of its own, which only roughly stand for the ion's multiplets.", "dipole_and_polarisability": "ωB97M-V without its VV10 term, in PySCF, with all electrons in x2c-TZVPPall and diffuse functions. The polarisability is the electronic part alone, from the dipole in small static fields."}, "checks_against_measurements": ["On 13 measured peak cross sections of main-group molecules (etchants, CO2 and halides of Si, Ga, Ge and Sn), BEB on Hartree–Fock's levels is off by a mean of 1.54 Å² (20.6%), and it misses the limits that were set beforehand (20% in values, 50% in their differences, and 85% of those with the right sign). Its mean signed error is -9.8%, and its largest is 3.71 Å². Its differences between related molecules are 38% off, and 10 of the 11 that are clearly not zero have the right sign. On those 13, BEB on G₀W₀'s levels is off by 22.7%, and misses the limits too. On 7 more (alcohols, oxides of nitrogen and C2H2), which are too few to judge, the two are off by 12.5% and 20.6%, or 16.1% and 19.5% with a rough value for SiMe4.", "The rates, and the cross sections away from the peak, aren't checked.", "On 240 measured photoelectron bands up to 20 eV, of 50 small closed-shell molecules with no metal (matched in order), G₀W₀ is off by a mean of 0.24 eV (1.6%) and at most 1.0 eV, which passes the limit of 3% that was set beforehand. On 58 measured first bands of closed shells, many with heavy atoms, G₀W₀ is off by a mean of 0.15 eV (1.3%) and at most 0.5 eV, which passes the limit of 3% that was set beforehand. Radicals' aren't checked.", "On 16 measured polarisabilities (of hydrides, halides, three metallocenes and OsO4), ωB97M-V is off by a mean of 0.31 Å³ (3.6%), which passes the limit of 6% that was set beforehand, as do its trends. It had no case like this one, so this counts as unchecked."], "vertical_ionisation_energy_eV": {"ωB97M-V": 7.85, "PBE0-D3(BJ)": 8.01, "r²SCAN-D4": 8.06, "B2GP-PLYP-D3(BJ)": 7.91, "CCSD(T)": 7.98}, "Hartree–Fock_orbitals_[binding_eV,kinetic_eV,electrons]": [[8.7, 15.8, 1, "moved to the ionisation energy"], [11.6, 27.9, 1], [11.9, 26.6, 1], [12.6, 17.3, 1], [12.8, 19.8, 1], [13.0, 25.7, 2], [13.2, 30.9, 2], [14.6, 30.0, 2], [14.8, 25.3, 2], [15.7, 25.7, 2], [17.2, 22.8, 2], [17.9, 13.7, 1], [18.9, 13.0, 1], [21.9, 32.3, 2], [25.3, 33.8, 2], [28.8, 34.1, 2], [305.4, 435.9, 6]], "BEB_cross_section_Å²": {"8 eV": 0.0257, "10 eV": 0.383, "12 eV": 0.723, "15 eV": 1.93, "20 eV": 4.76, "30 eV": 8.82, "50 eV": 11.9, "70 eV": 12.3, "100 eV": 11.8, "200 eV": 9.03, "500 eV": 5.16, "1000 eV": 3.1}, "its_peak": {"eV": 68, "Å²": 12.3}, "BEB_rate_coefficient_for_Maxwellian_electrons_m³_per_s": {"kT = 2 eV": {"value": 4.8e-16, "with_the_methods'_highest_and_lowest_ionisation_energies": [4.3e-16, 4.8e-16]}, "kT = 3 eV": {"value": 3.1e-15, "with_the_methods'_highest_and_lowest_ionisation_energies": [2.9e-15, 3.1e-15]}, "kT = 5 eV": {"value": 1.8e-14, "with_the_methods'_highest_and_lowest_ionisation_energies": [1.7e-14, 1.8e-14]}, "kT = 10 eV": {"value": 8.9e-14, "with_the_methods'_highest_and_lowest_ionisation_energies": [8.8e-14, 8.9e-14]}}, "on_G₀W₀'s_levels": {"G₀W₀_levels_[binding_eV,kinetic_eV,electrons,make-up]": [[8.2, 15.8, 1, "76% Si 3p"], [11.0, 28.2, 1, "57% C 2p, 20% H 1s"], [11.3, 27.4, 1, "54% C 2p, 22% H 1s"], [12.1, 19.6, 1, "61% H 1s, 22% Si 3p"], [12.3, 24.8, 2, "54% H 1s, 34% C 2p"], [12.5, 21.6, 1, "54% H 1s, 23% C 2p"], [12.5, 31.4, 2, "64% C 2p, 34% H 1s"], [13.7, 30.6, 2, "74% C 2p"], [14.0, 25.6, 2, "55% C 2p, 37% H 1s"], [14.8, 26.3, 2, "62% C 2p, 30% H 1s"], [16.1, 23.1, 2, "66% C 2p, 28% H 1s"], [16.7, 13.7, 1, "36% Si 3s, 34% H 1s"], [17.3, 13.6, 1, "40% Si 3s, 33% H 1s"], [19.8, 33.1, 2, "35% H 1s, 32% C 2s"], [22.3, 34.4, 2, "48% C 2s, 28% H 1s"], [25.0, 34.8, 2, "63% C 2s, 24% H 1s"], [279.5, 435.5, 6, "99% C 1s", "DFT's"]], "BEB_cross_section_Å²": {"10 eV": 0.277, "12 eV": 0.661, "15 eV": 2.21, "20 eV": 5.42, "30 eV": 9.87, "50 eV": 13.0, "70 eV": 13.4, "100 eV": 12.7, "200 eV": 9.72, "500 eV": 5.53, "1000 eV": 3.31}, "its_peak": {"eV": 66, "Å²": 13.4}, "BEB_rate_coefficient_for_Maxwellian_electrons_m³_per_s": {"kT = 2 eV": 4.5e-16, "kT = 3 eV": 3.2e-15, "kT = 5 eV": 2e-14, "kT = 10 eV": 9.9e-14}, "agreement": "Its first level, at 8.24 eV, is 5% above ωB97M-V's vertical ionisation energy. Its peak is 9% above that on Hartree–Fock's levels, and its rate at kT = 3 eV is 4% above theirs."}, "in_ωB97M-V": {"dipole_moment_D": 1.01, "mean_polarisability_Å³": 10.8}, "atoms_in_ωB97X-D3(BJ)_Å": "Si 0.000 0.000 0.000; H -0.085 0.277 -1.464; H 0.551 1.204 0.690; C 3.364 -2.591 0.122; C 2.500 -1.359 -0.154; C 1.053 -1.517 0.342; H 4.394 -2.452 -0.244; H 3.415 -2.803 1.203; H 2.948 -3.484 -0.373; H 2.956 -0.474 0.322; H 2.495 -1.148 -1.238; H 1.044 -1.718 1.427; H 0.581 -2.392 -0.137", "run_times": ["ωB97X-D3(BJ) relaxations of a neutral species, with its vibrations, and its single points in four functionals and with spin–orbit coupling, and its ions at that structure, its Hartree–Fock orbitals and its dipole in small fields, in PySCF (13 atoms): 434 s on 4 vCPUs (AMD EPYC).", "ωB97X-D3(BJ) single points of a neutral and its cation, with the neutral's Hartree–Fock orbitals and G0W0 levels, in PySCF (13 atoms): 65 s on 4 vCPUs (Intel Xeon)."]}